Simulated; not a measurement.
{"formula": "NaBaIrF6", "space_group": "P312", "property": "spin–orbit splittings at the band edges", "method": {"name": "r²SCAN with spin–orbit coupling", "program": "dft", "known_error": "In our tests on 11 semiconductors with no atom heavier than tellurium, r²SCAN's split-off energies were typically 5% under the measured ones (in Carrier and Wei, arXiv:cond-mat/0403409), while its gaps are usually too narrow, and its spin splittings have had only one test against measurement (Sakano et al., arXiv:1205.3005)."}, "notes": ["The bands, and so the gap, were made self-consistent with spin–orbit coupling, with no atom moved.", "Coordinates of k are in the reciprocal axes of the conventional cell.", "The remaining notes are on the crystal's structure and ground state.", "In our tests on compounds of Rh, Ir, Pd, Pt or Au with oxygen or a halogen, the gap in r²SCAN was typically 30 to 50% narrower than HSE06's, which may itself be too wide.", "With spin–orbit coupling a gap in r²SCAN is usually too narrow, so it needn't be nearer the real one than the gap without."], "values": {"r²SCAN_gap_without_the_coupling_eV": 3.08, "r²SCAN_gap_with_the_coupling_eV": 2.71, "valence_top_at": "near k = (0.33, 0.33, 0.42)", "conduction_bottom_at": "near k = (0.33, 0.33, 0.17)", "valence_split_off_energy_eV": 0.76, "valence_spin_splitting_meV": 47, "conduction_spin_splitting_meV": 41}, "structure": {"cell": {"a": 5.61, "c": 5.569}, "sites": [["Na", "1a", 0, 0, 0], ["Ba", "1d", "1/3", "2/3", 0.5], ["Ir", "1e", "2/3", "1/3", 0], ["F", "6l", 0.368, 0.0451, 0.791]], "relaxed_in": "r²SCAN", "starting_structure": "a calculated one from the Alexandria database"}, "ground_state": {"method": "r²SCAN", "program": "dft", "energy_above_hull_meV_per_atom": 51, "magnetic_order": "none"}, "notes_on_the_results": {"notes": ["Without the coupling, the valence edge at L has three levels within 89 meV. With it, the second pair of levels there lies 727 meV lower than the first, and the third 793 meV lower. That fits one threefold level which the crystal field has split, with a split-off energy of 758 meV, though the levels' orbitals weren't examined. The coupling has the reverse of its sign in p orbitals, so papers often give this energy a minus sign.", "Without the coupling, the conduction edge isn't a threefold level that lies clear of the other bands, so it gets no split-off energy.", "Spins at the valence edge: the band's two branches lie 47 meV apart, with their spins along [0 0 1]. The edge is a valley away from the k-points at which time reversal makes them meet, so it has no linear coefficient. Of such points the band comes nearest to the edge at A, 25 meV lower, near which its branches part by 2αk, with α of 0.09 eV Å along [0 0 1] and next to nothing across it.", "Spins at the conduction edge: the band's two branches lie 41 meV apart, with their spins along [0 0 1]. The edge is a valley away from the k-points at which time reversal makes them meet, so it has no linear coefficient. Of such points the band comes nearest to the edge at L, 56 meV higher, near which its branches part by 2αk, with α of 0.06 eV Å along [0 3 2] and under 0.05 across it."]}, "run_times": {"this_property": ["r²SCAN+SOC single point with band energies (9 atoms, 4×4×4 k-mesh, with a search for the band edges over many further k-points): 8 s on 16 vCPUs (AMD EPYC)."]}}